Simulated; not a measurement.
{"film": "amorphous In–Ge oxide (In:Ge = 5:1)", "defect": "one added H", "series": "Added H atoms in amorphous In–Ge oxide (In:Ge = 5:1), from site to site", "method": "Plane-wave PAW DFT in our DFT code, at the one k-point (¼, ¼, ¼) and at the film's own fixed lattice. r²SCAN found the structures, with the middle of a smooth cutoff at 330 eV in the searches and then at 540 eV. HSE06, DD-PBE0 and HISS are single points at those structures, at 510 eV. DD-PBE0 has 1/ε∞ = 0.26 of exact exchange, by the film's calculated ε∞, and HISS is a double range-separated hybrid. An even number of electrons was relaxed without spin, and then tested for a lower magnetic state in r²SCAN, but in the hybrids only at saddles with a narrow gap. \"HSE06, relaxed\" is no single point, but has each structure converged again in HSE06. At each charge DFT relaxed starting structures about the site, and for a full shell that stayed there a learned potential proposed more. The lowest form at the site was taken, which needn't be the lowest in the cell. Where hops were searched, it then settled, step by step, into any lower minimum that it reaches with its electrons kept, either over less than 0.2 eV or, if that minimum is no hop away, by a way no higher than its lowest hop. Values are for the settled form unless they say otherwise. H was searched throughout one sphere, of radius 3.5 Å about an O, so its forms lie at different places. At +1 it's a hydroxyl. At −1 it was searched as H⁻ on metal, and separately as a hydroxyl beside two electrons that metals trap within 4.2 Å of the H, and a level takes the lower of those in each method unless it says otherwise. That second search mostly began by drawing two metals together as the O between them made way, or by making room for a lone pair on any Sn, Sb or Ge. It had no learned potential, hops or settling, so how fast its form arises is unknown, and charge 0 wasn't started from it. A hop moves an O or H by over 1.5 Å to another site, or changes what an H is bonded to. It keeps any trapped electrons at every minimum and saddle on its way, and in r²SCAN has a barrier back of at least 0.15 eV. Its barrier is r²SCAN's highest saddle over the start, with no zero-point energy or correction for images. Where it has several, those within 0.1 eV of that one were tested too, and some lower ones, as where its prefactor is large. Its rate adds the waiting time over any of them that lengthens the wait by a quarter or more in some method. An untested one may still be the slowest. A rate is along that one way, and counts no time in any minimum but the start. A hop's end may fall further. A single hop may be undone, so these aren't the activation energies of diffusion. Climbing-image nudged elastic bands (NEBs) ran towards the likeliest neighbouring minima. A saddle was sought at each hump, and any that converged was relaxed down both sides, until saddles, or NEBs with no hump, joined the two ends, or a few rounds had run. The lowest hops found are given, with each sort of end in turn. Rates are from harmonic transition-state theory with quantum modes and no thermal expansion, times Skodje and Truhlar's tunnelling factor for a parabolic barrier. A prefactor is one saddle's rate divided by exp(−barrier/kT), so it includes the zero-point energy, which the barrier leaves out. Every method's rate has r²SCAN's prefactor, in which any other mode within 15 cm⁻¹ of zero counts as 15. The modes are the whole cell's, at the lower cutoff. Structures and charges are r²SCAN's. A metal counts as bonded to O and to H within 2.65 and 2.45 Å for In and 2.35 and 2.1 Å for Ge. A bond to O is broken or made if it passes that by 0.15 Å on both sides. Coordinates are in Å from the O, the vacant site, the H or the middle of two H.", "film's_making": "The film is modelled by 6 cubic and periodic cells of 155 atoms, with no surface and no hydrogen of their own. They're fully oxidised (In at +3, Ge at +4), so no cation dopes them, and they have no carriers. A learned potential cooled each from a melt, at 30 K/ps from 1,900 to 700 K, at no pressure. Its cations began mixed at random, and cells so small can't show whether they would separate. 1 more of this film's cells was dropped for beginning to crystallise. r²SCAN relaxed the cells to zero pressure, though a cube keeps a shear stress, mostly of 1 to 2 GPa, and aged them: it put a vacancy (neutral, and +2) or a proton at each O, or a hydride beside each metal atom, relaxed, undid that and relaxed again, and kept forms that were over 0.04 eV lower with no O–O or metal–metal bond. A wider search can still find lower ones. A sputtered or ALD film isn't made so, and its structure may differ.", "known_errors": "A random sample of defects was repeated, across some tens of amorphous oxides of In or Sn with various other cations. At the same structures, 55 r²SCAN barriers differed in VASP by 0.04 eV (root mean square; 5% of their mean). Against the RPA at the same structures, 227 barriers differed by 14% of their mean in r²SCAN, 8% in HSE06, 7% in DD-PBE0 and 18% in HISS (root mean squares). On average r²SCAN's were 7% lower, and HISS's 7% higher. The following tests are of the same methods in amorphous In–Ga–Zn oxides, and not in this film. At 34 sites r²SCAN's search was repeated with twice the effort and another seed. Of their 50 lowest barriers, 37 stayed within 0.05 eV. The rest moved by a median of 24%, and three several-fold, mostly as the defect began in another form. At the full cutoff and with opposite finite differences, 12 hops' r²SCAN prefactors moved by 0.08 of a decade (root mean square; 20%), but the harmonic approximation itself wasn't tested. Converged again in cells eight times as large, in r²SCAN at the lower cutoff, 61 barriers moved by 0.10 eV (root mean square; 12% of their mean), and most where the defect rearranges the film widely. Nine more had saddles whose filled level lay over r²SCAN's conduction edge or within 0.3 eV of it, and at least four of those ionised. Even with their electrons kept at the defect, the nine fell by 25% on average (17% in HSE06 at those structures), and two by over 75%. ", "lab_check": "Nothing that this method gives for defects in this film has been checked against measurements. Against six measured amorphous oxides with Sn or Mg, HSE06's gaps were on average 31% too narrow, and HISS's and DD-PBE0's 12 and 15% off (root mean squares). What follows is of the same method in oxides of In, Ga and Zn alone. We found no measurement of single hops in a film, or of H⁻'s, so only H⁺'s long-range diffusion was tested. For H⁺ in crystalline In₂O₃, HSE06's diffusivity at 450 °C was 6 times the measured one, within our bar of 30 times, but its activation energy was 44% (0.21 eV) too high, which misses our bar of 25%. In amorphous InGaZnO₄, HSE06's diffusivity (a geometric mean of eight cells) was off from four measured ones by a factor of 12 (from the logarithms' root mean square), within the bar of 30, being about 12 times too low at 100 °C and 19 times too high at 400. Its activation energy was 54% (0.44 eV) over the slope through those four, which misses the bar of 25%, and the other methods' were 46 to 68% over. The search was widened after the first comparison, in which HSE06 had a factor of 14 and 61%. The four are from one study, by way of a later paper's figure, of films rich in H whose ratio we took to be 1:1:1, and don't lie on one line: deuterium's slope up to 200 °C is 0.89 eV, and H's from 300 °C is 1.29. In crystalline ZnO, where we set no bar as measured slopes disagree, HSE06's diffusivity at 300 °C was about 85 times two measured ones, which traps may lower. Models of films' anneals and transistors' drift that were built on like calculations have missed their tests against measurements.", "cell": {"atoms": "In50 Ge10 O95", "side_Å": 12.72, "film's_density_g/cm³": 6.45}, "site": "cell 2, site 77, an O that was chosen at random, apart from its cell's others", "charges": [{"charge": "+1", "start": {"hydrogen_is": "a hydroxyl", "hydrogen": [{"nearest_O_Å": 0.993, "next_O_Å": 1.55, "between_those_O_Å": 2.54, "nearest_O's_metals": "In at 2.14 Å (6 O), In at 2.14 Å (6 O), In at 2.42 Å (6 O)", "Bader_charge_e": 0.62}]}, "search": "14 relaxations at neighbouring places, 33 NEBs and 36 saddles", "hops": [{"hop": "the proton moves to another O", "saddles_on_the_way": 1, "H_moves_Å": [1.9], "film's_change": {"furthest_move": "O by 0.47 Å"}, "saddle": {"its_unstable_mode_moves_most": "H", "hydrogen": [{"nearest_O_Å": 1.182, "next_O_Å": 1.26, "between_those_O_Å": 2.4, "nearest_O's_metals": "In at 2.10 Å (5 O), In at 2.23 Å (5 O), In at 2.44 Å (6 O)", "Bader_charge_e": 0.59}], "atoms_within_3.5_Å_of_the_moving_H_xyz": "H 0.00 0.00 0.00; O -0.58 -1.02 0.11; O 0.16 1.25 0.00; In -1.31 0.86 1.47; In -0.40 -1.48 -2.06; In 1.02 1.40 -1.93; O -0.91 0.56 -2.57; In 0.30 -2.72 1.00; O 2.20 -0.47 -2.02; O -0.89 -0.51 2.97; O 2.42 1.45 1.46; O 0.79 -2.93 -1.20; O 2.30 -2.05 1.14; O -2.55 2.25 0.01; O -3.38 -0.65 -0.58", "imaginary_wavenumber_cm⁻¹": 898}, "end": {"hydrogen_is": "a hydroxyl", "hydrogen": [{"nearest_O_Å": 0.98, "next_O_Å": 1.99, "between_those_O_Å": 2.66, "nearest_O's_metals": "In at 2.15 Å (5 O), In at 2.35 Å (6 O), In at 2.38 Å (6 O)", "Bader_charge_e": 0.58}]}, "end_over_the_start_eV": {"r²SCAN": 0.61, "HSE06": 0.59, "DD-PBE0": 0.58, "HISS": 0.57, "HSE06, relaxed": 0.58}, "barrier_eV": {"r²SCAN": 0.79, "HSE06": 0.76, "DD-PBE0": 0.77, "HISS": 0.78, "HSE06, relaxed": 0.76}, "barrier's_range_across_methods": {"eV": 0.03, "percent_of_their_mean": 4}, "zero-point_change_eV": -0.13, "rates": {"100 °C": {"prefactor_THz": 680.0, "log10_of_the_rate_per_second": {"r²SCAN": 4.1, "HSE06": 4.5, "DD-PBE0": 4.4, "HISS": 4.3, "HSE06, relaxed": 4.6}, "range_in_decades": 0.5, "H's_rate_over_D's": 3.9}, "250 °C": {"prefactor_THz": 220.0, "log10_of_the_rate_per_second": {"r²SCAN": 6.7, "HSE06": 7.0, "DD-PBE0": 6.9, "HISS": 6.8, "HSE06, relaxed": 7.1}, "range_in_decades": 0.3, "H's_rate_over_D's": 2.7}, "400 °C": {"prefactor_THz": 130.0, "log10_of_the_rate_per_second": {"r²SCAN": 8.2, "HSE06": 8.4, "DD-PBE0": 8.3, "HISS": 8.3, "HSE06, relaxed": 8.4}, "range_in_decades": 0.3, "H's_rate_over_D's": 2.2}}}, {"hop": "the proton moves to another O", "saddles_on_the_way": 3, "H_moves_Å": [6.64], "film's_change": {"furthest_move": "O by 0.36 Å", "bonds_broken": "2 In–O"}, "saddle": {"its_unstable_mode_moves_most": "H", "hydrogen": [{"nearest_O_Å": 0.96, "next_O_Å": 2.22, "between_those_O_Å": 2.73, "nearest_O's_metals": "In at 2.21 Å (6 O), In at 2.22 Å (6 O), In at 2.28 Å (5 O)", "Bader_charge_e": 0.56}], "atoms_within_3.5_Å_of_the_moving_H_xyz": "H 0.00 0.00 0.00; O 0.81 -0.37 -0.35; O -1.80 -0.84 -0.98; In -2.28 0.32 0.76; In 2.60 0.61 0.51; In 1.27 -2.37 0.46; In 1.16 0.42 -2.46; O 1.51 0.68 2.25; O -1.28 1.65 2.16; O -1.93 -1.44 1.90; In -0.65 -2.43 -1.97; O 1.63 2.74 0.51; O 0.28 2.31 -2.38; O 0.76 -2.13 2.54; O 1.45 -2.62 -1.62; O 2.99 0.80 -1.57", "imaginary_wavenumber_cm⁻¹": 272}, "end": {"hydrogen_is": "a hydroxyl", "hydrogen": [{"nearest_O_Å": 0.973, "next_O_Å": 2.11, "between_those_O_Å": 2.74, "nearest_O's_metals": "In at 2.08 Å (5 O), In at 2.20 Å (5 O), In at 2.63 Å (6 O)", "Bader_charge_e": 0.6}]}, "end_over_the_start_eV": {"r²SCAN": 0.21, "HSE06": 0.24, "DD-PBE0": 0.24, "HISS": 0.25}, "barrier_eV": {"r²SCAN": 1.12, "HSE06": 1.05, "DD-PBE0": 1.05, "HISS": 0.99, "HSE06, relaxed": 1.05}, "barrier's_range_across_methods": {"eV": 0.13, "percent_of_their_mean": 13}, "zero-point_change_eV": -0.01, "rates": {"100 °C": {"prefactor_THz": 15.0, "log10_of_the_rate_per_second": {"r²SCAN": -2.0, "HSE06": -1.0, "DD-PBE0": -1.0, "HISS": -0.2, "HSE06, relaxed": -1.0}, "range_in_decades": 1.8, "H's_rate_over_D's": 1.4}, "250 °C": {"prefactor_THz": 17.0, "log10_of_the_rate_per_second": {"r²SCAN": 2.4, "HSE06": 3.1, "DD-PBE0": 3.1, "HISS": 3.7, "HSE06, relaxed": 3.1}, "range_in_decades": 1.3, "H's_rate_over_D's": 1.3}, "400 °C": {"prefactor_THz": 18.0, "log10_of_the_rate_per_second": {"r²SCAN": 4.8, "HSE06": 5.4, "DD-PBE0": 5.4, "HISS": 5.9, "HSE06, relaxed": 5.4}, "range_in_decades": 1.0, "H's_rate_over_D's": 1.2}}, "notes": ["At the end, relaxing in HSE06 led to another structure, with a move of 0.6 Å, so that has no value."]}, {"hop": "the proton moves to another O", "saddles_on_the_way": 1, "H_moves_Å": [1.97], "film's_change": {"furthest_move": "O by 0.68 Å", "move_over_0.5_Å": "1 O", "bonds_broken": "2 In–O", "bonds_made": "1 In–O"}, "saddle": {"its_unstable_mode_moves_most": "O", "hydrogen": [{"nearest_O_Å": 1.04, "next_O_Å": 1.65, "between_those_O_Å": 2.69, "nearest_O's_metals": "In at 2.23 Å (5 O), In at 2.26 Å (5 O), In at 2.34 Å (6 O)", "Bader_charge_e": 0.62}], "moving_O's_metals": "In at 2.05 Å (6 O), In at 2.07 Å (6 O)", "atoms_within_3.5_Å_of_the_moving_O_xyz": "O 0.00 0.00 0.00; H 0.85 -1.33 0.49; In -1.69 -0.29 1.11; In 0.57 0.44 -1.94; O 2.03 0.78 1.53; O 1.35 -2.15 0.88; O -1.69 -2.27 0.09; O -1.42 -0.33 -2.59; O -1.30 1.93 1.92; In -1.33 2.72 -0.08; O 2.26 1.66 -1.33; O 1.88 -1.32 -2.12; O -0.47 2.54 -1.90; O -2.94 1.27 -0.18; In 0.76 2.28 2.18; In -1.03 -2.36 -2.00; Ge 3.03 1.27 0.18; O -1.33 -1.43 2.86", "imaginary_wavenumber_cm⁻¹": 82}, "end": {"hydrogen_is": "a hydroxyl", "hydrogen": [{"nearest_O_Å": 0.978, "next_O_Å": 2.47, "between_those_O_Å": 2.98, "nearest_O's_metals": "In at 2.26 Å (5 O), In at 2.32 Å (5 O), In at 2.33 Å (6 O)", "Bader_charge_e": 0.59}]}, "end_over_the_start_eV": {"r²SCAN": 0.91, "HSE06": 0.91, "DD-PBE0": 0.91, "HISS": 0.9, "HSE06, relaxed": 0.91}, "barrier_eV": {"r²SCAN": 1.14, "HSE06": 1.21, "DD-PBE0": 1.21, "HISS": 1.3, "HSE06, relaxed": 1.21}, "barrier's_range_across_methods": {"eV": 0.16, "percent_of_their_mean": 13}, "zero-point_change_eV": -0.05, "rates": {"100 °C": {"prefactor_THz": 39.0, "log10_of_the_rate_per_second": {"r²SCAN": -1.8, "HSE06": -2.7, "DD-PBE0": -2.8, "HISS": -3.9, "HSE06, relaxed": -2.8}, "range_in_decades": 2.1, "H's_rate_over_D's": 1.3}, "250 °C": {"prefactor_THz": 27.0, "log10_of_the_rate_per_second": {"r²SCAN": 2.4, "HSE06": 1.8, "DD-PBE0": 1.8, "HISS": 0.9, "HSE06, relaxed": 1.7}, "range_in_decades": 1.5, "H's_rate_over_D's": 1.2}, "400 °C": {"prefactor_THz": 23.0, "log10_of_the_rate_per_second": {"r²SCAN": 4.8, "HSE06": 4.3, "DD-PBE0": 4.3, "HISS": 3.6, "HSE06, relaxed": 4.3}, "range_in_decades": 1.2, "H's_rate_over_D's": 1.2}}}]}, {"charge": "−1", "start": {"hydrogen_is": "H on metal", "hydrogen": [{"nearest_O_Å": 2.425, "its_metals": "In at 1.81 Å (4 O), In at 2.09 Å (6 O)", "Bader_charge_e": -0.42}]}, "search": "22 relaxations at neighbouring places, 16 NEBs and 22 saddles", "ionising": "It can give electrons to the conduction band, as it becomes a hydroxyl. In r²SCAN the lowest such way found has its top 0.61 eV over the start. That is only an upper bound, and has no rate, since the band lies well over its true edge at this k-point.", "hops": [{"hop": "H moves among the metals", "saddles_on_the_way": 2, "H_moves_Å": [3.63], "film's_change": {"furthest_move": "O by 1.08 Å", "move_over_0.5_Å": "3 O", "bonds_broken": "3 In–O", "bonds_made": "3 In–O"}, "saddle": {"its_unstable_mode_moves_most": "H", "hydrogen": [{"nearest_O_Å": 2.211, "its_metals": "In at 2.00 Å (5 O), In at 2.02 Å (5 O), In at 2.38 Å (5 O)", "Bader_charge_e": -0.44}], "atoms_within_3.5_Å_of_the_moving_H_xyz": "H 0.00 0.00 0.00; In -1.85 0.12 -0.76; In 1.87 -0.66 0.34; O 1.71 1.04 -0.94; O -1.82 -1.08 0.96; In 0.28 2.35 -0.23; O 0.85 -0.41 2.22; O -0.78 1.25 -2.15; O -1.83 2.46 -0.09; O 1.33 -2.57 -1.06; O -1.73 -1.63 -1.98; O 0.88 2.51 1.79; In -1.31 -0.78 2.91; Ge 1.02 1.17 2.96; In -0.66 -3.20 -1.19", "imaginary_wavenumber_cm⁻¹": 242}, "end": {"hydrogen_is": "H on metal", "hydrogen": [{"nearest_O_Å": 2.338, "its_metals": "In at 1.87 Å (5 O), In at 1.90 Å (4 O)", "Bader_charge_e": -0.43}]}, "end_over_the_start_eV": {"r²SCAN": 0.29, "HSE06": 0.41, "DD-PBE0": 0.43, "HISS": 0.66, "HSE06, relaxed": 0.4}, "barrier_eV": {"r²SCAN": 0.61, "HSE06": 0.71, "DD-PBE0": 0.73, "HISS": 0.96, "HSE06, relaxed": 0.71}, "barrier's_range_across_methods": {"eV": 0.35, "percent_of_their_mean": 48}, "zero-point_change_eV": -0.07, "rates": {"100 °C": {"prefactor_THz": 46.0, "log10_of_the_rate_per_second": {"r²SCAN": 5.4, "HSE06": 4.1, "DD-PBE0": 3.8, "HISS": 0.7, "HSE06, relaxed": 4.0}, "range_in_decades": 4.8, "H's_rate_over_D's": 1.3}, "250 °C": {"prefactor_THz": 33.0, "log10_of_the_rate_per_second": {"r²SCAN": 7.6, "HSE06": 6.7, "DD-PBE0": 6.5, "HISS": 4.2, "HSE06, relaxed": 6.7}, "range_in_decades": 3.4, "H's_rate_over_D's": 1.3}, "400 °C": {"prefactor_THz": 29.0, "log10_of_the_rate_per_second": {"r²SCAN": 8.9, "HSE06": 8.2, "DD-PBE0": 8.0, "HISS": 6.2, "HSE06, relaxed": 8.1}, "range_in_decades": 2.7, "H's_rate_over_D's": 1.3}}}, {"hop": "H moves among the metals", "saddles_on_the_way": 1, "H_moves_Å": [4.16], "film's_change": {"furthest_move": "O by 1.18 Å", "move_over_0.5_Å": "4 O", "bonds_broken": "3 In–O", "bonds_made": "4 In–O"}, "saddle": {"its_unstable_mode_moves_most": "H", "hydrogen": [{"nearest_O_Å": 2.375, "its_metals": "In at 2.08 Å (6 O), In at 2.22 Å (5 O), In at 2.27 Å (5 O)", "Bader_charge_e": -0.45}], "atoms_within_3.5_Å_of_the_moving_H_xyz": "H 0.00 0.00 0.00; In 0.71 0.28 1.93; In -1.88 0.85 0.82; In -0.90 -2.07 0.15; O -1.20 -0.97 1.81; O -0.19 2.15 1.30; O 2.56 -0.30 0.73; O -0.26 -1.95 -1.87; O 1.51 0.40 -2.24; O -2.64 -0.74 -0.66; O -0.48 1.87 -2.16; In 3.03 0.87 -0.88; Ge 1.07 -1.16 -2.95; O 0.92 -3.24 0.95", "imaginary_wavenumber_cm⁻¹": 153}, "end": {"hydrogen_is": "H on metal", "hydrogen": [{"nearest_O_Å": 2.345, "its_metals": "In at 1.97 Å (6 O), In at 2.02 Å (5 O), In at 2.37 Å (5 O)", "Bader_charge_e": -0.47}]}, "end_over_the_start_eV": {"r²SCAN": 0.36, "HSE06": 0.39, "DD-PBE0": 0.41, "HISS": 0.58, "HSE06, relaxed": 0.39}, "barrier_eV": {"r²SCAN": 0.81, "HSE06": 0.98, "DD-PBE0": 1.0, "HISS": 1.31, "HSE06, relaxed": 0.99}, "barrier's_range_across_methods": {"eV": 0.51, "percent_of_their_mean": 50}, "zero-point_change_eV": -0.11, "rates": {"100 °C": {"prefactor_THz": 130.0, "log10_of_the_rate_per_second": {"HSE06": 0.9, "DD-PBE0": 0.6, "HISS": -3.6, "HSE06, relaxed": 0.7}, "range_in_decades": 4.5, "H's_rate_over_D's": 1.3}, "250 °C": {"prefactor_THz": 71.0, "log10_of_the_rate_per_second": {"HSE06": 4.4, "DD-PBE0": 4.2, "HISS": 1.2, "HSE06, relaxed": 4.3}, "range_in_decades": 3.2, "H's_rate_over_D's": 1.2}, "400 °C": {"prefactor_THz": 55.0, "log10_of_the_rate_per_second": {"HSE06": 6.4, "DD-PBE0": 6.2, "HISS": 3.9, "HSE06, relaxed": 6.3}, "range_in_decades": 2.5, "H's_rate_over_D's": 1.2}}, "notes": ["At the saddle, in r²SCAN, the highest filled level lies over the conduction edge or within 0.3 eV of it, so in a larger cell the band may take its electrons."]}]}], "note_on_the_runs": "A run of rough relaxations has up to four, with the time of all and the steps of the longest.", "run_times": ["rough r²SCAN relaxations of a search, in our DFT code, 10 runs (156 atoms): 286 to 1,009 s each on 4 vCPUs (AMD EPYC, Intel Xeon).", "rough r²SCAN bands, with their saddles and descents, in our DFT code, 49 runs (156 atoms): 168 to 8,541 s each on 4 vCPUs (AMD EPYC, Intel Xeon).", "r²SCAN saddle search and single point, in our DFT code, 6 runs (156 atoms): 148 to 592 s each on 8 vCPUs (AMD EPYC, Intel Xeon).", "single points in HSE06, DD-PBE0, HISS, with the search for lower states, in our DFT code, 10 runs (156 atoms): 37 to 115 s each on one H100.", "HSE06 saddle search and single point, in our DFT code, 5 runs (156 atoms): 26 to 41 s each on one H100.", "r²SCAN relaxation and single point, in our DFT code, 5 runs (156 atoms): 152 to 476 s each on 8 vCPUs (AMD EPYC, Intel Xeon).", "HSE06 relaxation and single point, in our DFT code, 5 runs (156 atoms): 20 to 31 s each on one H100.", "the whole cell's rough r²SCAN force constants, by finite differences, in our DFT code, 8 runs (156 atoms): 149 to 190 s each on one H100.", "single points in r²SCAN, HSE06, DD-PBE0, HISS, with the search for lower states, in our DFT code, 2 runs (156 atoms): 48 to 51 s each on one H100."]}